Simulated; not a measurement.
{"formula": "CdSnSbP", "space_group": "Cc", "property": "point defect", "of": {"defect": "O on P's site"}, "method": {"name": "r²SCAN+rVV10 supercell at one k-point, searched from several starting structures in PBEsol, corrected for its size, and set against HSE06's band edges", "program": "VASP 6.6.1, with our DFT code for the band edges and the permittivity, and pydefect 0.10.1 for the correction", "known_error": "Twenty donors' levels were 0.15 eV from measured ones on average, but the seven deeper than 0.1 eV were 0.4 off and the worst 1.4; formation energies were 0.5 eV off for Schottky and Frenkel pairs, nearly all in halides, and a like calculation of neutral oxygen vacancies was 0.8 eV off."}, "notes": ["Charges from +1 to −1 were calculated, in a supercell of 48 atoms whose images lie 11.5 Å apart. There, at one mean-value k-point, away from Γ, VASP relaxed twelve defect structures with PBEsol, and then, with r²SCAN+rVV10, the best at each charge that the defect held. A relaxation stops, often at its first step in the second functional, once it is predicted to gain under 4 meV more in the first or 8 meV in the second, and that gain is counted. One that runs out of steps may have up to 50 meV left. The size correction (after Kumagai and Oba) uses a static permittivity of 13.7 to 14.7 by axis, from our DFT code's perturbation theory with r²SCAN. That functional gives this crystal a direct gap of only 0.31 eV, so the permittivity is a rough one, from a coarse k-mesh that avoids the points of high symmetry.", "O₂ is taken as no richer than at 1000 K and 1 bar, and all else is at 0 K.", "Only the nearest neighbours are listed, so longer bonds may be left out."], "caution": "The crystal's structure or ground state is in some doubt; see the notes after the results.", "structure": {"cell": {"a": 8.801, "b": 8.81, "c": 7.432, "beta": 125.24}, "sites": [["Cd", "4a", 0, 0.1485, 0], ["Sn", "4a", 0.0355, 0.3877, 0.5012], ["Sb", "4a", 0.1457, 0.121, 0.7504], ["P", "4a", 0.1446, 0.3806, 0.251]], "relaxed_in": "r²SCAN+rVV10", "starting_structure": "a calculated one from the Open Quantum Materials Database"}, "values": {"host_band_gap_eV": 0.59, "stable_charges": [1, -1], "further_charges_may_be_stable": true, "transition_levels": [{"charges": "+1/-1", "above_valence_band_eV": 0.33, "below_conduction_band_eV": 0.26}], "formation_energy_with_fermi_level_at_valence_band_top_eV": {"+1": 1.71, "0": 2.08, "-1": 2.36}, "formation_energy_with_fermi_level_in_mid_gap_eV": 2.0, "growth_for_these_energies": {"favours_the_defect": "most", "chemical_potentials_from_elements_at_0_K_eV": {"O": -3.3, "P": -0.27}, "in_equilibrium_with": ["the phases into which the crystal would decompose, in its place", "elemental Sn", "solid CdSnP₂ from the Materials Project", "solid CdSnSb₂ from the Materials Project", "solid CdSb from the Materials Project", "solid Cd₂P₂O₇ from the Materials Project"]}, "capture_of_a_carrier": {"charge_before": 0, "captures": "electron", "zero_phonon_line_eV": 0.3, "relaxation_energy_eV": 0.42, "mean_phonon_energy_meV": 14, "huang_rhys_factor": 30.4, "classical_barrier_to_nonradiative_capture_eV": 0.01, "emission_peak_if_radiative_eV": null, "emission_width_at_300_K_eV": null}}, "ground_state": {"method": "r²SCAN+rVV10", "program": "our DFT code", "energy_above_hull_meV_per_atom": 20, "magnetic_order": "none"}, "notes_on_the_results": {"notes": ["Aligned by the mean electrostatic potential, HSE06's valence-band top lies 0.17 eV below r²SCAN+rVV10's, and its conduction-band bottom 0.13 eV above r²SCAN+rVV10's, whose gap is 0.29 eV with the supercell's settings. These values leave out spin–orbit coupling, which narrows the ground state's gap by 0.07 eV. Unless it is said below, a deep level stays put while those edges move, so its depth changes by that edge's shift.", "The level (+1/−1) takes more than one electron at once, but there the charge 0 lies 0.04 eV higher, so near that a negative U isn't shown.", "At a charge of +1, it has 2 Sn at 2.13 Å and 1 Cd at 2.38 Å, where P had 2 Sn at 2.54 Å and 2 Cd at 2.56 Å (of which 1 Cd is now 3.23 Å away), and lies 0.4 Å off the site. At a charge of −1, it has 1 Sn at 2.02 Å and 2 Cd at 2.24 to 2.32 Å, where P had 2 Sn at 2.54 Å and 2 Cd at 2.56 Å (of which 1 Sn is now 2.88 Å away), and lies 0.7 Å off the site.", "These energies put the crystal 20 meV per atom above its competing phases of other formulas, which is within the functional's error, so it is taken as level with them, which narrows the chemical potentials' range or fixes them.", "At a charge of 0 the defect can capture an electron from the conduction-band bottom, which frees 0.30 eV. The atoms then move, by 7.5 amu^½ Å in mass-weighted distance, and give 0.42 eV to phonons, which is more than that, so it gives off no light. Of that relaxation, 0.02 eV is the correction for the cell's size, mostly for the ions' polarisation beyond it. The motion and its forces are only those within the cell. By the forces that set off that motion, the phonons' mean energy is 14 meV, and so the Huang–Rhys factor is 30. The two states' parabolas cross 0.01 eV up, which is the classical barrier to capture without light. Any error in HSE06's gap passes into these energies. This capture is at the level (0/−1), 0.28 eV above the valence-band top and 0.30 eV below the conduction-band bottom. That isn't among the levels above, since the state at a charge of 0 misses being stable by 0.04 eV where it comes nearest. In that state, with one unpaired electron and 47% of the atoms' spin on one Sn, one P and one O, it has 2 Sn at 2.12 to 2.34 Å and 2 Cd at 2.37 Å, where P had 2 Sn at 2.54 Å and 2 Cd at 2.56 Å, and lies 0.3 Å off the site. Stiff modes rule the phonons' mean energy, so the Huang–Rhys factor is a lower bound. In our tests in GaN, this method's emission peaks were 0.15 to 0.9 eV too low.", "The remaining notes are on the crystal's structure and ground state.", "In r²SCAN+rVV10, a gap as narrow as this crystal's is often half the real one, or less."]}, "run_times": {"this_property": ["Our DFT code, r²SCAN single point, 2 runs (8 atoms): 9 s (36 k-points) and 16 s (180 k-points) on 4 vCPUs (Intel Xeon 6975P-C).", "Our DFT code, r²SCAN single point with band energies, 5 runs (8 atoms): from 8 s (100 k-points, bands at 1 k-point) to 52 s (100 k-points, bands at 177 k-points) on 4 vCPUs, summing to 1.8 min.", "Our DFT code, HSE06 single point with band energies (8 atoms, 75 k-points, bands at 4 k-points): 2.3 min on 16 vCPUs (AMD EPYC).", "Our DFT code, r²SCAN DFPT permittivity and Born charges with their ground state (8 atoms, 32 k-points): 2.9 min on 4 vCPUs (AMD EPYC 9R45).", "Our DFT code, r²SCAN DFPT Γ-point phonons with their ground state (8 atoms, 32 k-points): 21 min on 4 vCPUs (AMD EPYC 9R45).", "pydefect, finite-size charge corrections, 14 runs: 2 to 3 s each on 4 vCPUs (AMD EPYC), summing to 36 s.", "Its runs, timed or not, include those on the perfect crystal, and any on an element, but not those behind its hull of competing phases."]}}